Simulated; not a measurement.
{"formula": "Y3Au4Al2", "space_group": "Amm2", "property": "orbital make-up of the electronic states", "method": {"name": "r²SCAN, with Löwdin's projections of the states", "program": "our DFT code", "known_error": "In our tests on 61 crystals, our DFT code and VASP agreed within 0.05 eV on a centre and 1 point on a share nine times in ten, but another choice of orbitals often changes a share by 10 to 60% of itself, and typically moves a centre by 0.1 eV, or by 0.3 for an early metal's d and 0.7 for a metal's p."}, "notes": ["Our DFT code projects the states on free atoms' orbitals, made orthogonal by Löwdin's method, and our own script averages over energy, so counts and shares are approximate.", "A shell's centre is the mean energy of the middle 80% of its filled states, over all its element's atoms, and its marks are the means around their 10% and 90% points. Its count includes its share of the bonds, so a formally empty shell has one too.", "Energies are from the Fermi level, and states are counted down to −12 eV, or −17 for Y 4d and Al 3p. A shell may have gaps between its marks, so its centre is a mean and needn't be a level. Weight in a distant band can pull a mark far out, and the centre too.", "Densities of states are of both spins, and are converged to about 5%, except beside narrow peaks and in dips. Those at the Fermi level are averaged over about 0.1 eV, so beside a steep edge they take in its tail.", "The rest of the states lies in shells that aren't named, such as most elements' outer s, or in no orbital, as between the atoms. Most metals' empty p shells aren't projected on, so their neighbours' counts and shares take in part of that weight.", "The d shell of Y is wide enough to take in part of the neighbours' states, so its weight in the filled states and at the Fermi level can be too high.", "These states are calculated without spin–orbit coupling, which would split Au 5d."], "structure": {"cell": {"a": 3.933, "b": 12.636, "c": 7.598}, "sites": [["Y", "2a", 0, 0, 0], ["Y", "4d", 0, 0.1923, 0.3663], ["Au", "2a", 0, 0, 0.6083], ["Au", "2b", 0.5, 0, 0.315], ["Au", "4e", 0.5, 0.178, 0.0609], ["Al", "4e", 0.5, 0.1235, 0.7059]], "relaxed_in": "r²SCAN", "starting_structure": "a calculated one, made by putting other elements into a structure from the Materials Project or the Crystallography Open Database and relaxing it with the learned potential PET-OMat"}, "values": {"filled_shells": {"Y 4d": {"electrons_per_atom": 2.1, "centre_eV": -2.65, "lower_mark_eV": -6.1, "upper_mark_eV": -0.2}, "Au 5d": {"electrons_per_atom": 9.5, "centre_eV": -5.25, "lower_mark_eV": -6.1, "upper_mark_eV": -3.9}, "Al 3p": {"electrons_per_atom": 2.5, "centre_eV": -2.96, "lower_mark_eV": -6.6, "upper_mark_eV": -0.4}}, "states_at_the_fermi_level_per_eV_per_atom": 0.68, "mean_states_per_eV_per_atom_in_ranges_from_the_fermi_level": {"−1.5 to 0 eV": 0.5, "−0.3 to 0 eV": 0.64, "0 to 0.3 eV": 0.57, "0 to 1.5 eV": 0.43}, "shares_at_the_fermi_level_percent": {"Y 4d": 50, "Al 3p": 21, "Au 5d": 6, "the rest": 23}, "states_at_the_fermi_level_per_eV_per_atom_of_its_element": {"Y 4d": 1.01, "Au 5d": 0.089, "Al 3p": 0.63}}, "ground_state": {"method": "r²SCAN", "program": "our DFT code", "energy_above_hull_meV_per_atom": 17, "magnetic_order": "none"}, "notes_on_the_results": {"notes": ["Within 1.5 eV of the Fermi level the density of states, per eV and atom and averaged over about 0.1 eV, is highest (0.81) at the upper end of that range. Within 1.5 eV of the Fermi level it is lowest (0.28) at +0.90 eV.", "The remaining notes are on the crystal's structure and ground state.", "Another structure of this formula, one from Alexandria in space group C2/m, lies 6 meV per atom below the crystal."]}, "run_times": {"this_property": ["Our DFT code, r²SCAN single point with density of states (9 atoms, 324 k-points, 1,700-point k-mesh for the density of states): 37 s on 16 vCPUs (AMD EPYC)."]}}